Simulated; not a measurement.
{"formula": "LaCu2Al", "space_group": "R-3m", "property": "electric field gradients and quadrupole couplings", "method": {"name": "r²SCAN", "program": "dft", "known_error": "In our tests on 74 crystals, 83 quadrupole couplings of various elements lay typically 10% from the measured ones, and within 25% four times in five, though small ones can be far off."}, "notes": ["The gradients are for atoms at rest. Vzz is the tensor's principal value of largest size. A coupling is the size of eQVzz/h, for the isotope's tabulated quadrupole moment Q (Stone, IAEA, INDC(NDS)-0833, 2021)."], "caution": "Some of these results are doubtful; see the notes after them.", "values": {"sites": {"La": {"Vzz_1e21_V_per_m2": -8.58, "asymmetry": 0.0, "isotope": "139La", "quadrupole_coupling_size_MHz": 42.7, "highest_NQR_line_MHz": 9.16}, "Cu": {"Vzz_1e21_V_per_m2": 6.92, "asymmetry": 0.0, "Vzz_axis": "along c", "isotope": "63Cu", "quadrupole_coupling_size_MHz": 36.8, "highest_NQR_line_MHz": 18.4}, "Al": {"Vzz_1e21_V_per_m2": 1.87, "asymmetry": 0.0, "isotope": "27Al", "quadrupole_coupling_size_MHz": 6.62, "highest_NQR_line_MHz": 1.99}}}, "structure": {"cell": {"a": 4.267, "c": 15.102}, "sites": [["La", "3a", 0, 0, 0], ["Cu", "6c", 0, 0, 0.1959], ["Al", "3b", 0, 0, 0.5]], "relaxed_in": "r²SCAN", "starting_structure": "a calculated one from the Alexandria database"}, "ground_state": {"method": "r²SCAN", "program": "dft", "energy_above_hull_meV_per_atom": 6, "magnetic_order": "none"}, "notes_on_the_results": {"notes": ["By Löwdin's projections, Cu's d orbitals hold 9.72 electrons, and dxy + dx²−y² − (dxz + dyz)/2 − dz² is −0.02, with z along the axis of Vzz. These counts move charge from anions to cations, so they compare only between sites with like neighbours, and to about 0.03 electron. A positive imbalance makes Vzz more positive, but uneven p orbitals, which aren't counted, often outweigh it.", "At La and Al, a coarser mesh of k-points may change the gradient by up to a quarter, or by 0.04 × 10²¹ V/m² where it is small."]}, "run_times": {"this_property": ["r²SCAN single point with electric field gradients, 2 runs (4 atoms): 10 s (5,600 k-points) and 28 s (16,000 k-points) on 16 vCPUs (AMD EPYC).", "r²SCAN single point (4 atoms, 3,125 k-points): 28 s on 4 vCPUs (AMD EPYC).", "Together these used 12 vCPU-minutes."]}}